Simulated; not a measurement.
{"formula": "Tl2GeSe3", "space_group": "P-1", "property": "lattice thermal conductivity", "of": {"temperature_K": 300}, "method": {"name": "the phonons' Boltzmann equation with three-phonon, four-phonon and isotope scattering, and wave-like tunnelling between branches, on forces from r²SCAN+rVV10", "program": "The DFT code, phono3py 4.13 and FourPhonon 1.3, with our own scripts for the force constants", "known_error": "In our tests near 300 K, some in PBEsol, crystals that were too anharmonic for this method or had imaginary modes came out at 0.3 to 4 times the measured value."}, "notes": ["The crystal is taken as perfectly ordered, and any mixing of its elements on one kind of site, as in a solid solution, would usually lower the conductivity, and greatly if their masses differ widely.", "An element's sites are numbered in the order in which the structure lists them.", "Wavevectors q are in the reciprocal axes of the conventional cell.", "The vibrations are calculated without spin–orbit coupling, which can shift them with such heavy atoms.", "The remaining notes are on the crystal's structure and ground state.", "The gap in r²SCAN+rVV10 is typically 20 to 30% too narrow, by our tests."], "caution": "Some of these results are doubtful; see the notes after them.", "values": {"conductivity_W_per_m_K": null}, "structure": {"cell": {"a": 6.893, "b": 6.885, "c": 8.728, "alpha": 91.09, "beta": 110.97, "gamma": 113.61}, "sites": [["Tl", "2i", 0.1126, 0.4422, 0.3322], ["Tl", "2i", 0.2503, 0.1778, 0.8938], ["Ge", "2i", 0.4318, 0.0483, 0.3126], ["Se", "2i", 0.2245, 0.9656, 0.4932], ["Se", "2i", 0.2357, 0.7755, 0.0794], ["Se", "2i", 0.4842, 0.6025, 0.7353]], "relaxed_in": "r²SCAN+rVV10", "starting_structure": "a calculated one from the Materials Project"}, "ground_state": {"method": "r²SCAN+rVV10", "program": "dft", "energy_above_hull_meV_per_atom": 0, "magnetic_order": "none"}, "notes_on_the_results": {"notes": ["The conductivity isn't settled, since at 300 K the calculated widths of its phonons are on average 11.5% of their frequencies, and we trust this perturbation theory only up to 8%. The fitted force constants give no imaginary phonon.", "The solution itself came to 0.28 W/(m K), as a mean over directions. That and the figures below may be far off, and count as no values. In our tests, crystals that were too anharmonic mostly came out at 0.4 to 0.9 times their measured conductivities, but CuI at 4 times. The force constants were fitted to the forces in 142 randomly displaced supercells, with Born charges found by perturbation theory with r²SCAN.", "By direction, the solution came to 0.26 W/(m K) along a, 0.26 along b and 0.32 along c, and its principal values are 0.22, 0.26 and 0.34. The lowest lies 19° from the normal to a and c.", "The heat capacity is 1.38 MJ/(m³ K). In displacements as large as classical thermal motion's, the cubic forces are 22% of the harmonic ones. The strongest bonds set that figure, which says little of a loosely held atom. Over all the modes, most of which carry little heat, the phonons' widths are on average 11.5% of their frequencies. Four-phonon collisions make 24% of the scattering of those that carry the heat.", "Half of the heat is carried by phonons below 15 cm⁻¹, and nine tenths below 101, in a spectrum that reaches 311 and whose widest gap runs from 143 to 193. Half is carried by free paths of over 5.2 nm, in modes that hold 0.69% of the heat capacity. Half is carried by phonons that are faster than 1.1 km/s, and half by those that live longer than 4.3 ps. These medians follow whichever modes still carry the heat, so more scattering can raise them.", "By frequency, in steps of 20 cm⁻¹ from zero, the shares of the heat are 62, 14, 6, 4, 3, 4 and 2%, with 5% above 140. By branch, counted from the lowest at each wavevector, the first 6 carry 27, 25, 16, 2, 1 and 1%, and the other 30 together 27%.", "These are the 8 modes with the largest shares of the heat on this mesh of 847 wavevectors, each with its number of equivalent wavevectors, its frequency, speed and lifetime, and their joint share: branch 1 at q = (1/11, 0, 0), ×2, 5 cm⁻¹, 1.7 km/s, 36 ps, 3.1%; branch 2 at q = (0, 1/11, 0), ×2, 7 cm⁻¹, 2.0 km/s, 23 ps, 2.7%; branch 3 at q = (0, 1/11, 0), ×2, 11 cm⁻¹, 2.3 km/s, 14 ps, 2.2%; branch 2 at q = (1/11, −1/11, 0), ×2, 8 cm⁻¹, 1.9 km/s, 18 ps, 1.9%; branch 1 at q = (1/11, 0, −1/7), ×2, 7 cm⁻¹, 1.7 km/s, 19 ps, 1.9%; branch 2 at q = (0, 0, 1/7), ×2, 7 cm⁻¹, 1.7 km/s, 16 ps, 1.7%; branch 3 at q = (0, 0, 1/7), ×2, 15 cm⁻¹, 2.4 km/s, 7.8 ps, 1.6%; branch 3 at q = (1/11, 0, 0), ×2, 12 cm⁻¹, 2.2 km/s, 11 ps, 1.6%. The modes nearest Γ also stand for the longer waves that the mesh misses, so their shares, and those of the lowest frequencies, depend on the mesh. The four-phonon rates are sampled at random, so the lifetime and share of a mode that is scattered mostly that way can be far off.", "It would be 20% higher without four-phonon scattering, 1% higher with one isotope of each element, and the same by relaxation times. Tunnelling between modes gives 44% of it, or 0.12 W/(m K), which is left out of the shares of the heat above. Our own correction for the longest sound waves, which phono3py's mesh samples poorly, gives 8% of the conductivity. In grains of 100 nm, whose walls scatter every phonon, it is 0.26 W/(m K), or 93% as much. That includes 0.12 W/(m K) of tunnelling, which was calculated again with the walls' scattering added to the modes' widths. Of the heat in those grains, tunnelling aside, half is carried below 17 cm⁻¹ and nine tenths below 106, and the lowest three branches carry 64%. With tunnelling, the conductivity within such a grain is 0.25 W/(m K) along a, 0.24 along b and 0.30 along c. Tunnelling isn't calculated again for the mean values without four-phonon scattering and with one isotope of each element, but is held at 0.12 W/(m K).", "By the fitted force constants, the lowest optical mode at Γ is 26 cm⁻¹, with 86% of its kinetic energy on Tl (59% on Tl1 and 27% on Tl2) and 13% on Se; and the lowest mode of the waves that double the cell, at q = (0, 1/2, 0), is 11 cm⁻¹, with 71% of its kinetic energy on Tl (59% on Tl1 and 12% on Tl2) and 28% on Se (20% on Se3). Under 40 cm⁻¹ the fit can be off by tens of cm⁻¹, and can hide a weak instability. A mode can be low because its atoms are heavy, so these shares needn't show which atom is held most loosely.", "At 300 K its phonons are strongly damped. Heat then also shifts their frequencies, which is left out, and can change the value by a third or more.", "A separate calculation of its harmonic spectrum, by frozen waves, found no imaginary mode at its own wavevectors."]}, "run_times": {"this_property": ["Drawing of randomly displaced supercells: 2 s on 4 vCPUs (AMD EPYC).", "r²SCAN+rVV10 single point, 146 runs: from 6 s (36 atoms, 6 k-points) to 69 s (60 atoms, 12 k-points) on 16 vCPUs, summing to 37 min.", "r²SCAN DFPT permittivity and Born charges with their ground state (12 atoms, 80 k-points, 180-point k-mesh for the density and further k-points of its own for the field's response): 4.5 min on 16 vCPUs (Intel Xeon).", "phono3py and FourPhonon, phonon Boltzmann transport with three-phonon scattering and randomly sampled four-phonon processes, after a fit of force constants to given forces (12 atoms, 847 three-phonon q-points): 12 min on 16 vCPUs (Intel Xeon).", "Together these used 14 vCPU-hours."]}}